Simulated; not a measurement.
{"formula": "MgTi4O8", "space_group": "P1", "property": "band gap", "method": {"name": "HSE06, without phonons or spin–orbit coupling", "program": "dft", "known_error": "In our tests on seven magnetic oxides of Ti or V, HSE06's gap was 0.9 to 2.2 eV wider than the measured one."}, "notes": ["The least direct gap is taken within one spin.", "HSE06 can hold up moments and open a false gap in a compound that is really a metal, as many with one d electron or a mixed valence are.", "Coordinates of k are in the reciprocal axes of the conventional cell.", "The remaining notes are on the crystal's structure and ground state.", "r²SCAN+U can choose the wrong magnetic order, or give one to a crystal that really has none.", "A U can give moments to a compound with one d electron that really has none, as it does the metal SrVO₃, and VO₂, whose ions really pair.", "With a U, an order of the d orbitals can distort a crystal far more than it really does."], "caution": "The crystal's structure or ground state is in some doubt; see the notes after the results.", "structure": {"cell": {"a": 6.582, "b": 7.713, "c": 7.759, "alpha": 60.29, "beta": 67.76, "gamma": 72.56}, "sites": [["Mg", "1a", 0, 0, 0], ["Mg", "1a", 0.0014, 0.5041, 0.0028], ["Ti", "1a", 0.0609, 0.3903, 0.6934], ["Ti", "1a", 0.0616, 0.8926, 0.6878], ["Ti", "1a", 0.2577, 0.2881, 0.2953], ["Ti", "1a", 0.2649, 0.7902, 0.2905], ["Ti", "1a", 0.4539, 0.0349, 0.7014], ["Ti", "1a", 0.4573, 0.5322, 0.7046], ["Ti", "1a", 0.839, 0.1258, 0.3359], ["Ti", "1a", 0.8403, 0.6284, 0.3346], ["O", "1a", 0.1029, 0.1394, 0.685], ["O", "1a", 0.1162, 0.6227, 0.689], ["O", "1a", 0.1757, 0.5254, 0.3674], ["O", "1a", 0.1792, 0.0256, 0.3592], ["O", "1a", 0.3259, 0.4077, 0.0231], ["O", "1a", 0.3273, 0.9108, 0.0148], ["O", "1a", 0.3761, 0.8153, 0.7021], ["O", "1a", 0.3773, 0.2959, 0.7036], ["O", "1a", 0.5105, 0.1807, 0.3846], ["O", "1a", 0.5139, 0.6806, 0.3752], ["O", "1a", 0.7572, 0.9847, 0.6502], ["O", "1a", 0.7689, 0.4906, 0.6488], ["O", "1a", 0.9155, 0.3684, 0.308], ["O", "1a", 0.9158, 0.8732, 0.304], ["O", "1a", 0.9298, 0.7692, 0.0027], ["O", "1a", 0.9376, 0.273, 0.9924]], "relaxed_in": "r²SCAN+U (U = 1.4 eV on Ti)", "starting_structure": "a calculated one from the Materials Project"}, "values": {"band_gap_eV": 1.52, "gap_type": "between opposite spins", "valence_top_at": "zone-boundary point k = (0, 0.5, 0)", "conduction_bottom_at": "zone-boundary point k = (0.5, 0.5, 0)", "least_direct_gap_eV": 1.57, "least_direct_gap_at": "zone-boundary point k = (0.5, 0.5, 0)", "sizes_of_the_largest_moments_within_atomic_spheres_μB": {"Ti": 0.65}}, "ground_state": {"method": "r²SCAN+U", "program": "dft", "energy_above_hull_meV_per_atom": 107, "band_gap_eV": 0.78, "magnetic_order": "ferrimagnetic", "kind_of_order_is_decided_in_this_method": false}, "notes_on_the_results": {"notes": ["The valence top is in the spin of the positive moments, and the conduction bottom in the other.", "The remaining notes are on the crystal's structure and ground state.", "The crystal's relaxation began in space group Cm with 13 atoms in the primitive cell, and didn't keep that symmetry.", "Another structure of this formula, one from the Materials Project in space group P1 too but with its atoms arranged differently, lies 29 meV per atom below the crystal.", "Its opposed Ti moments are equal, as in an antiferromagnet, and it counts as ferrimagnetic only because no symmetry relates their sites.", "Against the structure on which the magnetic orders were first compared, the lowest one's relaxation shifts atoms by up to 0.08 Å."]}, "run_times": {"this_property": ["HSE06 single point with band energies (26 atoms, 36 k-points, bands at 8 k-points, spin-polarised): 3.7 min on 16 vCPUs (AMD EPYC)."]}}